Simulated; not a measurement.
{"formula": "RbNa2TaSe4", "space_group": "I-42m", "property": "phonon spectrum", "method": {"name": "harmonic phonons by finite displacements in r²SCAN+rVV10", "program": "Our DFT code for the forces and phonopy 4.13 for the interpolation, with our own scripts for the force constants and sums", "known_error": "In our tests of r²SCAN, 11 of 136 crystals with a measured structure had an imaginary mode, and in 7 crystals whose lowest mode was at 20i to 73i cm⁻¹, VASP's lay within 9 cm⁻¹ of it."}, "notes": ["The force constants are from frozen waves at 4 distinct wavevectors, on a superlattice that is at least 13 Å across.", "The LO–TO splitting is from Born charges and ε∞ found by perturbation theory in our DFT code with r²SCAN.", "The optical frequencies at Γ are without the shift of the longitudinal modes.", "The zone's boundary is listed only where a wave doubles the cell.", "The dispersion's lines are in the reciprocal axes of the conventional cell, and run from Γ up to the wave that doubles the primitive cell. A point with * is interpolated, which is least sure for the lowest branches, and can make a real mode imaginary. At ζ = 0 the longitudinal modes have their shift for that direction.", "A negative frequency is an imaginary one.", "Wavevectors q are in the reciprocal axes of the conventional cell.", "The values leave out spin–orbit coupling.", "The remaining notes are on the crystal's structure and ground state.", "The gap in r²SCAN+rVV10 is typically 20 to 30% too narrow, by our tests."], "caution": "Some of these results are doubtful; see the notes after them.", "values": {"has_imaginary_modes": true, "most_imaginary_frequency_cm-1": -39, "most_imaginary_at": "q = (0, 0, 1)", "highest_frequency_cm-1": 295, "optical_frequencies_at_gamma_cm-1": [44, 44, 66, 76, 76, 79, 88, 92, 99, 99, 104, 109, 140, 180, 180, 199, 199, 256, 271, 276, 276], "highest_longitudinal_frequency_at_gamma_cm-1": 295, "frequencies_at_zone_boundary_cm-1": {"q = (0, 0, 1)": [-39, 25, 25, 44, 49, 49, 67, 67, 78, 87, 87, 92, 97, 118, 119, 136, 183, 183, 200, 200, 257, 286, 286, 286], "q = (1/2, 0, 1/2)": [21, 32, 34, 45, 54, 57, 65, 73, 77, 84, 92, 97, 106, 109, 109, 126, 190, 191, 193, 200, 259, 275, 282, 289], "q = (1/2, 1/2, 0)": [26, 28, 33, 34, 48, 51, 68, 74, 76, 78, 82, 95, 104, 107, 130, 134, 179, 191, 197, 203, 260, 280, 281, 286]}, "dispersion_cm-1": {"(ζ, 0, 0)": {"ζ = 0": [0, 0, 0, 44, 44, 66, 75, 79, 83, 88, 92, 99, 100, 104, 109, 140, 180, 182, 199, 211, 256, 271, 276, 295], "ζ = 1/4*": [-15, 13, 33, 40, 48, 62, 74, 76, 80, 88, 89, 95, 98, 107, 114, 133, 184, 186, 197, 208, 258, 273, 277, 293], "ζ = 1/2*": [-32, 26, 44, 47, 51, 52, 65, 66, 81, 89, 93, 97, 102, 103, 119, 123, 191, 192, 193, 201, 260, 278, 282, 289], "ζ = 3/4*": [-39, 34, 37, 37, 49, 51, 63, 64, 79, 89, 89, 95, 99, 118, 118, 125, 186, 189, 198, 198, 258, 283, 286, 287], "ζ = 1": [-39, 25, 25, 44, 49, 49, 67, 67, 78, 87, 87, 92, 97, 118, 119, 136, 183, 183, 200, 200, 257, 286, 286, 286]}, "(ζ, ζ, 0)": {"ζ = 0": [0, 0, 0, 44, 44, 66, 75, 79, 83, 88, 92, 99, 100, 104, 109, 140, 180, 182, 199, 211, 256, 271, 276, 295], "ζ = 1/8*": [11, 14, 19, 42, 44, 66, 74, 77, 81, 88, 89, 94, 103, 109, 110, 137, 182, 184, 200, 209, 257, 272, 276, 294], "ζ = 1/4*": [20, 26, 33, 37, 46, 66, 67, 72, 76, 79, 88, 95, 106, 111, 114, 133, 181, 192, 200, 202, 259, 275, 278, 291], "ζ = 3/8*": [26, 28, 35, 37, 50, 51, 66, 73, 76, 78, 86, 95, 105, 108, 125, 134, 180, 195, 196, 202, 260, 278, 279, 288], "ζ = 1/2": [26, 28, 33, 34, 48, 51, 68, 74, 76, 78, 82, 95, 104, 107, 130, 134, 179, 191, 197, 203, 260, 280, 281, 286]}, "(0, 0, ζ)": {"ζ = 0": [0, 0, 0, 44, 44, 75, 75, 75, 88, 92, 99, 99, 104, 104, 109, 140, 180, 180, 199, 199, 256, 276, 276, 288], "ζ = 1/4*": [8, 8, 22, 43, 43, 74, 75, 75, 75, 89, 97, 97, 107, 108, 111, 139, 180, 180, 200, 200, 257, 277, 277, 287], "ζ = 1/2*": [16, 16, 39, 43, 43, 47, 74, 74, 74, 88, 93, 93, 104, 113, 118, 136, 181, 181, 200, 200, 258, 281, 281, 285], "ζ = 3/4*": [-23, 22, 22, 44, 47, 47, 70, 70, 75, 89, 89, 91, 99, 117, 119, 135, 182, 182, 200, 200, 258, 285, 285, 285], "ζ = 1": [-39, 25, 25, 44, 49, 49, 67, 67, 78, 87, 87, 92, 97, 118, 119, 136, 183, 183, 200, 200, 257, 286, 286, 286]}}, "density_of_states": {"bin_width_cm-1": 20, "percent_of_modes": [2, 9, 11, 14, 12, 11, 5, 0, 0, 13, 3, 0, 4, 4, 8], "percent_imaginary": 1.6}, "mean_frequency_cm-1": null, "zero_point_energy_meV_per_atom": null, "vibrational_entropy_J_per_K_mol_atoms": null, "isochoric_heat_capacity_J_per_K_mol_atoms": null}, "structure": {"cell": {"a": 7.515, "c": 8.763}, "sites": [["Rb", "2a", 0, 0, 0], ["Na", "4d", 0, 0.5, 0.25], ["Ta", "2b", 0, 0, 0.5], ["Se", "8i", 0.187, 0.187, 0.3462]], "relaxed_in": "r²SCAN+rVV10", "starting_structure": "a calculated one from the Alexandria database"}, "ground_state": {"method": "r²SCAN+rVV10", "program": "our DFT code", "energy_above_hull_meV_per_atom": 23, "magnetic_order": "none"}, "notes_on_the_results": {"notes": ["There are imaginary modes at 1 of the 4 wavevectors that were calculated. The lowest calculated mode is 39i cm⁻¹ at the zone-boundary point q = (0, 0, 1). It has 62% of its kinetic energy on Na and 38% on Se. Na moves furthest. So the crystal would distort at 0 K, unless zero-point motion prevents it. Heat can make such a structure stable, which harmonic phonons can't show.", "The sums over the modes don't count as values, since they need every mode to be real. With every imaginary mode, which is 1.6% of all, taken as a real one of the same size, the sums over the zone give a mean frequency of 127 cm⁻¹, a zero-point energy of 23.7 meV per atom, and at 298 K an entropy of 44.0 and a heat capacity of 23.9 J/(K·mol of atoms). The lowest gap in the spectrum runs from 140 to 179 cm⁻¹."]}, "run_times": {"this_property": ["Our DFT code, r²SCAN+rVV10 single point (8 atoms, 128 k-points): 40 s on 4 vCPUs (Intel Xeon).", "Our DFT code, r²SCAN+rVV10 single point, 34 runs: from 5 s (8 atoms, 128 k-points) to 40 s (16 atoms, 64 k-points) on 16 vCPUs, summing to 14 min.", "Our DFT code, r²SCAN DFPT permittivity and Born charges with their ground state (8 atoms, 75 k-points, further k-points of its own for the field's response): 17 s on 16 vCPUs (Intel Xeon).", "phonopy, phonon spectrum and thermal properties from given force constants (8 atoms): 4 s on 4 vCPUs (Intel Xeon).", "phonopy, phonon density of states from given force constants (8 atoms): 2 s on 4 vCPUs (Intel Xeon).", "phonopy, phonon dispersion from given force constants (8 atoms): 1 s on 4 vCPUs (Intel Xeon).", "Together these used 3.8 vCPU-hours."]}}